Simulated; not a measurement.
{"formula": "BaYBS4", "space_group": "P2_1/m", "property": "effective masses", "method": {"name": "r²SCAN without spin–orbit coupling or phonons, as the bare bands' conductivity masses, averaged over each edge's carriers at 300 K", "program": "The DFT code and BoltzTraP2 26.3.1", "known_error": "In our tests against HSE06 with spin–orbit coupling, r²SCAN's mean masses were 8% off for the electrons of 12 semiconductors and 13% off for the holes of nine, which were mostly too light."}, "notes": ["A carrier's mass is the harmonic mean over directions.", "The distance to the next band is the least at one k-point, among the states within 0.1 eV of the edge.", "Coordinates of k are in the reciprocal axes of the conventional cell.", "The remaining notes are on the crystal's structure and ground state.", "The gap in r²SCAN is typically 20 to 30% too narrow, by our tests."], "values": {"electron_mass_mₑ": 0.82, "electron_masses_by_direction_mₑ": {"along b": 0.6, "at 15° from c": 0.66, "at 15° from the normal to the bc plane": 2.0}, "electron_density_of_states_mass_mₑ": 1.2, "effective_density_of_conduction_states_at_300_K_per_cm3": 3.5e+19, "conduction_bottom_at": "near k = (0.43, 0, −0.03)", "distance_to_the_next_conduction_band_eV": 0.88, "hole_mass_mₑ": 0.92, "hole_masses_by_direction_mₑ": {"along b": 0.36, "at 12° from [101]": 3.0, "at 7° from [10−1]": 5.3}, "hole_density_of_states_mass_mₑ": 1.6, "effective_density_of_valence_states_at_300_K_per_cm3": 5e+19, "valence_top_at": "Γ", "distance_to_the_next_valence_band_eV": 0.4}, "structure": {"cell": {"a": 6.126, "b": 6.415, "c": 8.344, "beta": 108.53}, "sites": [["Ba", "2e", 0.2181, 0.25, 0.4262], ["Y", "2e", 0.2715, 0.25, 0.9491], ["B", "2e", 0.7096, 0.25, 0.8168], ["S", "2e", 0.8937, 0.25, 0.0534], ["S", "2e", 0.8946, 0.25, 0.6628], ["S", "4f", 0.4916, 0.5098, 0.2249]], "relaxed_in": "r²SCAN", "starting_structure": "a calculated one from the Alexandria database"}, "ground_state": {"method": "r²SCAN", "program": "dft", "energy_above_hull_meV_per_atom": 35, "magnetic_order": "none"}, "run_times": {"this_property": ["r²SCAN single point with band energies, 6 runs (14 atoms, 30 k-points): from 10 s (bands at 56 k-points) to 26 s (bands at 320 k-points) on 16 vCPUs (AMD EPYC), summing to 94 s.", "r²SCAN single point with band energies (14 atoms, 30 k-points, bands at 1 k-point): 10 s on 4 vCPUs (AMD EPYC).", "BoltzTraP2, band interpolation and Boltzmann transport (14 atoms, 3 bands, 622 irreducible k-points): 30 s on 4 vCPUs (AMD EPYC).", "Together these used 28 vCPU-minutes."]}}